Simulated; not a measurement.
{"formula": "CaO", "space_group": "Fm-3m", "property": "the optical frequencies, with the atoms that move in each", "method": {"name": "lattice dynamics at Γ, starting from the crystal as relaxed in SCAN", "program": "VASP 6.6.1", "run_in": "SCAN", "as_run": ["VASP calculated the vibrations at Γ from displacements in SCAN, for the relaxed crystal."], "in_general": "The harmonic frequencies at the zone centre of the primitive cell are calculated in the ground state's own method and magnetic order, for a metal or an insulator. They leave out the longitudinal shift, anharmonicity and the rest of the zone, so they can't show that a crystal is stable. Against 15 or more crystals' measurements, r²SCAN's and HSE06's highest frequency was typically 2 or 3% off, more if soft. Our DFT code gives the force constants, or VASP the forces on displaced atoms, from which our own scripts take them. The scripts impose the crystal's symmetry and the acoustic sum rule, and find the modes."}, "notes": ["VASP calculated the vibrations at Γ from displacements in SCAN, for the relaxed crystal."], "values": {"lowest_optical_vibration_at_Γ_in_cm⁻¹": 287, "highest_vibration_at_Γ_without_the_longitudinal_shift_in_cm⁻¹": 287}, "structure": {"cell": {"a": 4.782}, "sites": [["Ca", "4a", 0, 0, 0], ["O", "4b", 0.5, 0.5, 0.5]], "relaxed_in": "SCAN", "starting_structure": "a measured one from the Crystallography Open Database"}, "notes_on_the_results": {"notes": ["Optical vibrations at Γ in cm⁻¹: 287 (×3). Its kinetic energy is 71% O and 29% Ca. In a polar crystal these are the transverse frequencies.", "Each element's frequency in cm⁻¹, if one of its atoms moved in every primitive cell, all in step, with the other atoms held, as a root mean square over sites and directions: Ca 153 and O 242. That leaves out the forces between an atom and its own copies, the nearest 3.4 Å away, so an atom that moved alone could be far faster. The root mean square of all the frequencies at Γ, with the three acoustic ones as zero, is 203 cm⁻¹."]}, "run_times": {"this_calculation": ["VASP, SCAN forces in one displaced cell for Γ phonons, 4 runs (2 atoms, 7×7×7 k-mesh): 14 to 18 s each on 16 vCPUs (AMD EPYC), summing to 61 s."]}}